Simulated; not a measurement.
{"formula": "Ca4Al6WO16", "space_group": "I-43m", "property": "cell", "units": {"volume": "Å³ per atom", "a": "Å"}, "notes": ["A calculated cell leaves out zero-point and thermal expansion, unless its method names them.", "The starting structure is a calculated one from the Materials Project, with 27 atoms in the primitive cell.", "The ground states with a U are in PBE+U (U = 6.2 eV on W).", "A method without structure_from relaxed the crystal itself. Its time sums all of its runs on this crystal, with any search of magnetic orders. A method with structure_from starts from that ground state, whose runs its time leaves out, and so does one with relaxed_again_from, which then relaxes the crystal by its own method. Runs on elements and free atoms, which many crystals share, are mostly left out too. Machines differ, so like runs' times can differ severalfold. K-points are counted before symmetry."], "caution": "Some of these results are doubtful; see the notes after them.", "calculated": {"the local density approximation": [{"method": "LDA", "program": "our DFT code", "values": {"volume": 14.72, "a": 9.263}, "vCPU_hours": 0.11, "longest_run": "Our DFT code, LDA single point with band energies (27 atoms, 3×3×3 k-mesh, bands at 22 k-points): 29 s on 4 vCPUs (AMD EPYC)"}], "GGAs": [{"method": "AM05", "program": "VASP 6.6.1", "values": {"volume": 15.35, "a": 9.393}}, {"method": "BLYP", "program": "our DFT code", "values": {"volume": 15.9, "a": 9.504}, "vCPU_hours": 0.12, "longest_run": "Our DFT code, BLYP single point with band energies (27 atoms, 3×3×3 k-mesh, bands at 22 k-points): 25 s on 4 vCPUs (AMD EPYC)"}, {"method": "PBE", "program": "our DFT code", "values": {"volume": 15.63, "a": 9.451}, "vCPU_hours": 0.12, "longest_run": "Our DFT code, PBE single point with band energies (27 atoms, 3×3×3 k-mesh, bands at 22 k-points): 27 s on 4 vCPUs (AMD EPYC)"}, {"method": "PBEsol", "program": "our DFT code", "values": {"volume": 15.22, "a": 9.367}, "vCPU_hours": 0.12, "longest_run": "Our DFT code, PBEsol single point with band energies (27 atoms, 3×3×3 k-mesh, bands at 22 k-points): 30 s on 4 vCPUs (AMD EPYC)"}, {"method": "revPBE", "program": "our DFT code", "values": {"volume": 16.0, "a": 9.524}, "vCPU_hours": 0.12, "longest_run": "Our DFT code, revPBE single point with band energies (27 atoms, 3×3×3 k-mesh, bands at 22 k-points): 33 s on 4 vCPUs (AMD EPYC)"}, {"method": "RPBE", "program": "our DFT code", "values": {"volume": 16.1, "a": 9.544}, "vCPU_hours": 0.12, "longest_run": "Our DFT code, RPBE single point with band energies (27 atoms, 3×3×3 k-mesh, bands at 22 k-points): 25 s on 4 vCPUs (AMD EPYC)"}], "GGAs with dispersion forces": [{"method": "BEEF-vdW", "program": "VASP 6.6.1", "values": {"volume": 15.73, "a": 9.47}}, {"method": "optB86b-vdW", "program": "VASP 6.6.1", "values": {"volume": 15.31, "a": 9.386}}, {"method": "optB88-vdW", "program": "VASP 6.6.1", "values": {"volume": 15.35, "a": 9.393}}, {"method": "PBE+D3", "program": "our DFT code", "caution": "Some of these results are doubtful; see the notes after them.", "values": {"volume": 15.3, "a": 9.383}, "vCPU_hours": 0.12, "longest_run": "Our DFT code, PBE+D3 single point with band energies (27 atoms, 3×3×3 k-mesh, bands at 22 k-points): 24 s on 4 vCPUs (AMD EPYC)"}, {"method": "rev-vdW-DF2", "program": "VASP 6.6.1", "values": {"volume": 15.36, "a": 9.397}}, {"method": "revPBE+D3", "program": "our DFT code", "caution": "Some of these results are doubtful; see the notes after them.", "values": {"volume": 15.33, "a": 9.389}, "vCPU_hours": 0.12, "longest_run": "Our DFT code, revPBE+D3 single point with band energies (27 atoms, 3×3×3 k-mesh, bands at 22 k-points): 30 s on 4 vCPUs (AMD EPYC)"}, {"method": "rVV10", "program": "VASP 6.6.1", "values": {"volume": 15.54, "a": 9.432}}, {"method": "vdW-DF-cx", "program": "VASP 6.6.1", "values": {"volume": 15.3, "a": 9.384}}, {"method": "vdW-DF2", "program": "VASP 6.6.1", "values": {"volume": 15.91, "a": 9.507}}, {"method": "vdW-DF3-opt2", "program": "VASP 6.6.1", "values": {"volume": 15.29, "a": 9.381}}], "meta-GGAs": [{"method": "LAK", "program": "VASP 6.6.1", "values": {"volume": 15.29, "a": 9.381}}, {"method": "MS2", "program": "VASP 6.6.1", "values": {"volume": 15.21, "a": 9.364}}, {"method": "revTPSS", "program": "VASP 6.6.1", "values": {"volume": 15.45, "a": 9.414}}, {"method": "r²SCAN", "program": "our DFT code", "values": {"volume": 15.2, "a": 9.362}, "vCPU_hours": 0.17, "longest_run": "Our DFT code, r²SCAN single point (27 atoms, 3×3×3 k-mesh, spin-polarised): 25 s on 4 vCPUs (AMD EPYC)"}, {"method": "r²SCAN", "program": "VASP 6.6.1", "values": {"volume": 15.18, "a": 9.358}}, {"method": "r²SCAN+D3", "program": "our DFT code", "caution": "Some of these results are doubtful; see the notes after them.", "values": {"volume": 15.05, "a": 9.332}, "vCPU_hours": 0.13, "longest_run": "Our DFT code, r²SCAN+D3 single point (27 atoms, 5×5×5 k-mesh): 24 s on 4 vCPUs (AMD EPYC)"}, {"method": "r²SCAN+D4", "program": "our DFT code", "values": {"volume": 15.07, "a": 9.336}, "vCPU_hours": 0.14, "longest_run": "Our DFT code, r²SCAN+D4 relaxation (27 atoms, 3×3×3 k-mesh, 5 steps): 25 s on 4 vCPUs (AMD EPYC)"}, {"method": "r²SCAN+rVV10", "program": "our DFT code", "values": {"volume": 15.07, "a": 9.336}, "vCPU_hours": 0.2, "longest_run": "Our DFT code, r²SCAN+rVV10 single point (27 atoms, 3×3×3 k-mesh, spin-polarised): 28 s on 4 vCPUs (AMD EPYC)"}, {"method": "SCAN", "program": "VASP 6.6.1", "values": {"volume": 15.1, "a": 9.342}}], "functionals with a Hubbard U": [{"method": "PBE+U", "program": "our DFT code", "values": {"volume": 15.65, "a": 9.455}, "vCPU_hours": 0.15, "longest_run": "Our DFT code, PBE+U single point with band energies (27 atoms, 5×5×5 k-mesh, bands at 22 k-points): 36 s on 4 vCPUs (AMD EPYC)"}], "hybrid functionals": [{"method": "B3LYP", "program": "our DFT code", "values": {"volume": 15.48, "a": 9.42}, "vCPU_hours": 0.39, "longest_run": "Our DFT code, B3LYP relaxation (27 atoms, 2×2×2 k-mesh, 5 steps): 26 s on 16 vCPUs (Intel Xeon)"}, {"method": "HSE06", "program": "our DFT code", "values": {"volume": 15.27, "a": 9.377}, "vCPU_hours": 0.45, "longest_run": "Our DFT code, HSE06 relaxation (27 atoms, 2×2×2 k-mesh, 5 steps): 27 s on 16 vCPUs (AMD EPYC)"}, {"method": "HSE06+D3", "program": "our DFT code", "caution": "Some of these results are doubtful; see the notes after them.", "values": {"volume": 14.89, "a": 9.299}, "vCPU_hours": 0.36, "longest_run": "Our DFT code, r²SCAN+rVV10 single point (27 atoms, 3×3×3 k-mesh, spin-polarised): 28 s on 4 vCPUs (AMD EPYC)"}, {"method": "HSEsol", "program": "our DFT code", "values": {"volume": 14.98, "a": 9.317}, "vCPU_hours": 0.57, "longest_run": "Our DFT code, HSEsol relaxation (27 atoms, 2×2×2 k-mesh, 4 steps): 46 s on 16 vCPUs (AMD EPYC)"}, {"method": "PBE0", "program": "our DFT code", "values": {"volume": 15.25, "a": 9.374}, "vCPU_hours": 0.49, "longest_run": "Our DFT code, PBE0 relaxation (27 atoms, 2×2×2 k-mesh, 5 steps): 39 s on 16 vCPUs (AMD EPYC)"}, {"method": "r²SCAN0", "program": "our DFT code", "values": {"volume": 15.01, "a": 9.324}, "vCPU_hours": 0.43, "longest_run": "Our DFT code, r²SCAN single point (27 atoms, 5×5×5 k-mesh): 27 s on 4 vCPUs (AMD EPYC)"}, {"method": "r²SCANh", "program": "our DFT code", "values": {"volume": 15.13, "a": 9.348}, "vCPU_hours": 0.29, "longest_run": "Our DFT code, r²SCAN single point (27 atoms, 3×3×3 k-mesh, spin-polarised): 25 s on 4 vCPUs (AMD EPYC)"}]}, "without_a_value": [{"methods": ["OFR2 in VASP"], "why": "Our set-up doesn't run it."}, {"methods": ["AFQMC on the volume, on r²SCAN in our DFT code"], "why": "Our set-up doesn't run it: The RPA that corrects AFQMC could outlast the 20 hours that a run is given here. That limit goes by the cell's volume and electrons, the number of its symmetry operations, and an estimate of its k-mesh, which changes in steps, so that a slightly larger cell can be within it. It is reached sooner with the d shell of W."}], "notes_on_the_results": {"notes_on_several_methods": [{"methods": ["PBE+D3", "revPBE+D3", "r²SCAN+D3", "HSE06+D3"], "note": "D3's coefficients change steeply with this crystal's size, which may have given it a false cell, energy, modulus or magnetic order."}]}}